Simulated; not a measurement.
{"material": "amorphous Si₃₈Ba₃₅B₂₇ oxide", "nominal_atomic_percent": {"B": 10.74, "Ba": 13.92, "O": 60.24, "Si": 15.11}, "how_its_cells_were_made": "The learned potential PET-MAD-S 1.6 cooled 6 melts of about 99 atoms (starting temperature 4100 to 4500 K) at 110 to 120 K/ps, with its pressure corrected to DFT's, to 45% of their starting temperature, and then to 300 K in a few ps. VASP, in r²SCAN+rVV10 without spin, then relaxed each glass's atoms and volume at 0 K. Springs kept the hot anions from pairing. So fast a quench leaves more disorder than a real glass has, and the composition may really crystallise or unmix.", "cell": "Number 4 of 6. One cell's values scatter about the glass's.", "atoms_in_the_cell": {"B": 10, "Ba": 13, "O": 58, "Si": 15}, "structure": {"method": "A learned potential's quench, last relaxed in r²SCAN+rVV10 by our DFT code.", "cubic_cell_side_angstrom": 11.263, "positions_angstrom": {"B": [[8.05, 1.65, 3.05], [3.34, 6.87, 0.24], [9.89, 1.21, 10.6], [1.5, 9.62, 0.67], [2.95, 1.65, 11.06], [0.02, 3.2, 3.55], [8.15, 0.32, 0.84], [2.31, 6.13, 5.34], [9.88, 5.27, 3.3], [8.75, 4.15, 7.21]], "Ba": [[10.98, 9.49, 9.54], [3.36, 4.06, 2.03], [6.73, 4.84, 3.85], [2.55, 5.99, 8.56], [5.24, 1.01, 4.78], [0.35, 4.13, 0.4], [9.41, 7.8, 1.21], [11.17, 10.89, 3.16], [10.47, 7.57, 6.17], [6.69, 6.21, 10.36], [1.15, 1.84, 8.15], [5.02, 2.34, 8.95], [3.21, 8.84, 4.48]], "O": [[8.95, 0.25, 10.99], [3.09, 0.84, 10.01], [5.99, 6.48, 6.17], [9.41, 5.05, 9.93], [3.25, 1.25, 1.18], [9.89, 5.1, 7.27], [0.69, 8.33, 3.74], [3.97, 7.58, 10.41], [2.66, 5.79, 11.24], [11.08, 6.9, 8.76], [7.59, 8.02, 7.58], [8.81, 5.84, 2.77], [1.03, 2.91, 2.75], [10.77, 5.97, 4.15], [4.79, 10.6, 2.31], [11.07, 0.86, 10.12], [10.18, 3.94, 3.06], [8.99, 9.41, 2.99], [7.56, 4.95, 7.51], [7.65, 8.19, 5.02], [5.7, 5.81, 1.54], [0.53, 4.35, 8.99], [2.86, 0.21, 3.73], [5.13, 5.39, 8.5], [9.51, 2.56, 10.74], [5.47, 3.95, 6.32], [8.86, 10.32, 7.96], [6.39, 9.96, 8.81], [2.67, 2.98, 10.94], [2.27, 10.09, 1.71], [7.0, 10.86, 0.83], [2.1, 6.06, 3.96], [6.93, 2.33, 3.14], [0.42, 6.39, 1.79], [3.23, 2.84, 6.97], [5.4, 9.03, 6.51], [9.42, 10.07, 5.39], [3.83, 9.44, 8.62], [11.11, 2.68, 4.86], [0.19, 9.51, 0.82], [7.1, 3.66, 10.23], [8.41, 8.57, 9.99], [4.76, 10.03, 11.07], [1.81, 7.1, 6.12], [3.62, 7.41, 1.5], [9.78, 1.19, 6.55], [3.17, 5.23, 5.95], [8.68, 3.53, 5.87], [8.59, 1.04, 1.9], [6.12, 8.42, 1.4], [2.13, 9.33, 10.71], [8.97, 1.5, 4.1], [4.89, 0.28, 7.28], [5.1, 7.35, 3.68], [0.08, 10.42, 7.14], [8.89, 3.12, 8.24], [6.98, 10.65, 4.36], [4.07, 3.33, 4.32]], "Si": [[6.03, 5.2, 7.2], [5.71, 9.97, 1.12], [8.62, 3.54, 9.79], [10.58, 5.37, 8.73], [3.86, 3.76, 5.83], [3.28, 0.01, 2.21], [5.17, 7.22, 2.11], [9.86, 10.84, 6.75], [5.12, 10.08, 7.79], [9.58, 2.3, 5.36], [7.83, 9.24, 8.67], [0.71, 6.78, 3.3], [3.69, 9.2, 10.22], [6.63, 7.96, 6.25], [8.16, 9.64, 4.33]]}}, "density": {"method": "The volume that VASP's r²SCAN+rVV10 gave after the learned potential's quench.", "known_error": "It was 4% from the measured density (root mean square) in 45 oxide glasses and dense films.", "g_per_cm3": 3.77}, "thermal_conductivity": {"method": "Calculated by the harmonic theory of Allen and Feldman, in r²SCAN+rVV10 without spin, by our plane-wave PAW DFT code. That relaxed the cell's atoms again at its volume, to 0.003 eV/Å, and found its force constants by perturbation theory, at 500 eV and Γ. They were interpolated to 4×4×4 wavevectors, with the long-ranged forces of the Born charges. A mode's diffusivity sums its couplings to the others by the heat flux, and we gave that sum's delta function a Gaussian's standard deviation of 1.4 meV, which is four spacings of the lower half of the modes. The modes have Bose–Einstein statistics, and the structure is frozen at every temperature. Anharmonicity, the long free paths of sound waves, any electrons' heat and a film's interfaces are left out.", "known_error": "It usually reads low, and it failed its check on films. For about 55 bulk oxide glasses at room temperature, it gave a median 0.8 of the measured value, and 0.65 to 1.1 for eight in ten. About a quarter of those were measured as diffusivities, which we multiplied by our own heat capacities. For 19 oxide and nitride films the median was 0.8 too, but that range was 0.5 to 1.6, and it predicted the changes between one laboratory's films no better than assuming none. In–Zn and In–Ga–Zn oxides read 0.45 to 0.75, and no oxide of Hf or Zr could be checked. Other temperatures are nearly unchecked, and the cold values can be much lower still, as Si₃N₄'s was at 100 K.", "cautions": ["Some of these results are doubtful; see the notes after them."], "at_300_k_w_per_m_k": 0.455, "along_x_y_and_z_at_300_k_w_per_m_k": [0.431, 0.459, 0.475], "by_temperature_w_per_m_k": {"100 K": 0.298, "150 K": 0.36, "200 K": 0.401, "250 K": 0.432, "300 K": 0.455, "400 K": 0.489, "500 K": 0.512, "600 K": 0.527}, "notes_on_the_results": {"cautions": ["In this cell, some interpolated modes away from Γ are imaginary, and are left out."]}}, "dielectric_response": {"method": "Perturbation theory in r²SCAN+rVV10 by our DFT code, on a shifted 2×2×2 mesh, with the ions' part from the harmonic modes at Γ. One soft mode can dominate that part in a cell.", "known_error": "These weren't themselves checked against measurements. In 356 oxide cells both constants were a median 2% above those of a method in VASP, whose static constant erred by about 25% against measured oxides. That one was 1.6 to 1.8 times too high for five of nine films with much La or Zr, and only 0.4 to 0.6 of the four highest measured constants, those of Nb₂O₅, SrTa₂O₆, LaLuO₃ and a bismuth borate.", "electronic_dielectric_constant": 2.68, "static_dielectric_constant": 9.3, "mean_born_charges_e": {"B": 2.18, "Ba": 2.63, "O": -1.77, "Si": 3.1}}, "run_times": ["r²SCAN+rVV10 relaxation, perturbation theory with a field and Allen–Feldman sums in our DFT code (96 atoms): 400 s on 16 vCPUs (AMD EPYC)."]}